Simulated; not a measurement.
{"formula": "AuVTe4", "space_group": "P2_1/c", "property": "electric field gradients and quadrupole couplings", "method": {"name": "r²SCAN+rVV10", "program": "dft", "known_error": "These runs use the DFT code's usual PAW data, as the ground state did."}, "notes": ["The gradients are for atoms at rest. Vzz is the tensor's principal value of largest size. A coupling is the size of eQVzz/h, for the isotope's tabulated quadrupole moment Q (Stone, IAEA, INDC(NDS)-0833, 2021). A site's number counts its element's sites in the structure's order.", "Spin–orbit coupling is left out, which can move the gradients at and beside Au and Te. In our tests it moved some heavy elements' by next to nothing, and Bi's in Bi₂Se₃ by over half.", "The gradients are those of the magnetic state, whose order, uneven filling of the orbitals or slight distortion can give a site a gradient or an asymmetry that the structure's symmetry forbids. Where it makes a site's atoms differ, the largest is given. An NQR line leaves out the hyperfine field of that order, which would split it.", "The remaining notes are on the crystal's structure and ground state.", "r²SCAN+rVV10 can give a metal moments that are too large, or that the real one lacks, and can choose the wrong order."], "caution": "Some of these results are doubtful; see the notes after them.", "structure": {"cell": {"a": 6.746, "b": 6.816, "c": 6.79, "beta": 90.56}, "sites": [["Au", "2a", 0, 0, 0], ["V", "2d", 0.5, 0, 0.5], ["Te", "4e", 0.1306, 0.1113, 0.6135], ["Te", "4e", 0.3924, 0.6291, 0.6252]], "relaxed_in": "r²SCAN+rVV10", "starting_structure": "a calculated one from the Alexandria database"}, "values": {"sites": {"Au": {"Vzz_1e21_V_per_m2": -1.73, "asymmetry": 0.98, "isotope": "197Au", "quadrupole_coupling_size_MHz": 22.9, "highest_NQR_line_MHz": 13.2}, "V": {"Vzz_1e21_V_per_m2": -1.29, "asymmetry": 0.42, "isotope": "51V", "quadrupole_coupling_size_MHz": 1.62, "highest_NQR_line_MHz": 0.342}, "Te1": {"Vzz_1e21_V_per_m2": 44.4, "asymmetry": 0.78}, "Te2": {"Vzz_1e21_V_per_m2": 49.1, "asymmetry": 0.41}}}, "ground_state": {"method": "r²SCAN+rVV10", "program": "dft", "energy_above_hull_meV_per_atom": 52, "magnetic_order": "ferromagnetic"}, "notes_on_the_results": {"notes": ["At Au, a coarser mesh of k-points changes the gradient by 10%.", "By Löwdin's projections in the DFT code, Au's d orbitals hold 9.70 electrons, and dxy + dx²−y² − (dxz + dyz)/2 − dz² is +0.01, with z along the axis of Vzz. These counts move charge from anions to cations, so they compare only between sites with like neighbours, and to about 0.03 electron. A positive imbalance makes Vzz more positive, but uneven p orbitals, which aren't counted, often outweigh it.", "The gradient at Au is less sure than the known error says. Those of linear gold(I) were 11 to 38% too small, and those of square-planar gold(III) up to 1.9 mm/s off, most of all where the measured one is near zero.", "At V, Te1 and Te2, a coarser mesh of k-points may change the gradient by up to a quarter, or by 0.04 × 10²¹ V/m² where it is small.", "Where the asymmetry is near 1, Vzz's sign and axis say little.", "The remaining notes are on the crystal's structure and ground state.", "Another structure of this formula, one built by analogy with a form of AuCrTe₄, in space group P2/m, lies 17 meV per atom below the crystal."]}, "run_times": {"this_property": ["r²SCAN+rVV10 single point with electric field gradients (12 atoms, 588 k-points, spin-polarised): 82 s on 16 vCPUs (Intel Xeon).", "r²SCAN+rVV10 single point with electric field gradients on a coarser k-mesh as a check (12 atoms, 288 k-points, spin-polarised): 86 s on 16 vCPUs (Intel Xeon).", "r²SCAN+rVV10 single point (12 atoms, 288 k-points, spin-polarised): 2.9 min on 16 vCPUs (Intel Xeon).", "Together these used 90 vCPU-minutes."]}}